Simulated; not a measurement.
{"formula": "BeSO4", "space_group": "I-4", "property": "the cohesive energy, and the share of it that comes from correlation", "method": {"name": "AFQMC on cohesion, starting from the crystal as relaxed in r²SCAN", "program": "Our DFT code; VASP 6.6.1", "as_run": ["Our DFT code calculated the energy by auxiliary-field quantum Monte Carlo (AFQMC) for the structure that r²SCAN relaxed, in a supercell of 6 atoms at one k-point, with a basis made from PBEsol's orbitals. VASP carried it to the infinite crystal by the random-phase approximation (RPA) on Hartree–Fock orbitals."], "by_quantity": ["cohesive energy: AFQMC"], "in_general": "Auxiliary-field quantum Monte Carlo (AFQMC), without a constraint, in a supercell of up to 168 electrons, carried to the infinite crystal by Hartree–Fock and the random-phase approximation (RPA). It leaves out vibrations and spin–orbit coupling. Our DFT code does the random walk, with harder atomic datasets than a ground state's, at their own cutoff. VASP gives Hartree–Fock and the RPA. Our own scripts choose the supercells, extrapolate in the basis and the k-mesh, and add the parts.", "caveats": ["The error is judged from tests against measurements, the walk's noise and the supercell's shape."]}, "notes": ["Our DFT code calculated the energy by auxiliary-field quantum Monte Carlo (AFQMC) for the structure that r²SCAN relaxed, in a supercell of 6 atoms at one k-point, with a basis made from PBEsol's orbitals. VASP carried it to the infinite crystal by the random-phase approximation (RPA) on Hartree–Fock orbitals."], "caution": "Some of these results are doubtful; see the notes after them.", "structure": {"cell": {"a": 4.494, "c": 6.913}, "sites": [["Be", "2a", 0, 0, 0], ["S", "2c", 0, 0.5, 0.25], ["O", "8g", 0.1371, 0.2665, 0.13]], "relaxed_in": "r²SCAN", "starting_structure": "a measured one from the Crystallography Open Database"}, "values": {"cohesive_energy_by_AFQMC_in_eV_per_atom": 4.92, "correction_by_AFQMC_to_the_cohesive_energy_in_eV_per_atom": -0.08, "share_of_the_cohesive_energy_that_comes_from_correlation_in_%": 39}, "notes_on_the_results": {"notes": ["Cohesive energy by AFQMC: 4.92 ± 0.06 eV per atom, from free atoms that are calculated in the same way, without zero-point motion.", "r²SCAN itself gives 5.00 eV per atom, so the correction by AFQMC is −0.08 ± 0.06.", "That correction is under twice its error, so it doesn't quite settle whether the two methods disagree.", "On the same structure, Hartree–Fock gives 3.01 eV per atom, and with the RPA's correlation on its orbitals it gives 4.55. The walk adds 0.37 to that, since at a complete basis the RPA overstates the free atoms' correlation more than the crystal's. So correlation gives 39 ± 1% of the cohesive energy.", "The error is judged from tests against measurements, the walk's noise and the supercell's shape. Much of it cancels between two forms of one formula, whose corrections have differed by about 0.02 eV per atom in our runs. The walk had 104 orbitals, and was carried to a complete basis by walking with more for each electron in the same cell."], "on_the_method": {"uncertainty_of_the_calculation": {"cohesive energy": "0.06 eV per atom"}}}, "run_times": {"this_calculation": ["Our DFT code, PBEsol ground state (6 atoms, 4×4×4 k-mesh): 2 s on 4 vCPUs (AMD EPYC).", "Our DFT code, free-projection AFQMC energy with its PBEsol orbitals, 2 runs (6 atoms, 1 k-point, 32 correlated electrons): 93 s (104 orbitals, statistical error of 1.0 meV per atom) and 3.5 min (192 orbitals, statistical error of 0.9 meV per atom) on 16 vCPUs (AMD EPYC).", "Our DFT code, free-projection AFQMC energy with its PBEsol orbitals (6 atoms, 1 k-point, 32 correlated electrons, 368 orbitals, statistical error of 1.0 meV per atom): 18 min on 32 vCPUs (Intel Xeon)."]}}